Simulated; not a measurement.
{"formula": "Al2O3", "space_group": "Pm", "property": "effective masses", "method": {"name": "r²SCAN without spin–orbit coupling or phonons, as the bare bands' conductivity masses, averaged over each edge's carriers at 300 K", "program": "The DFT code and BoltzTraP2 26.3.1", "known_error": "We have no test on bands as narrow as its holes', whose masses depend strongly on the functional, and whose real carriers often hop as small polarons, while in our tests the electrons' masses of 12 semiconductors were 8% off HSE06's."}, "notes": ["A carrier's mass is the harmonic mean over directions.", "The distance to the next band is the least at one k-point, among the states within 0.1 eV of the edge.", "Coordinates of k are in the reciprocal axes of the conventional cell.", "The remaining notes are on the crystal's structure and ground state.", "The gap in r²SCAN is typically 20 to 30% too narrow, by our tests."], "values": {"electron_mass_mₑ": 0.45, "electron_masses_by_direction_mₑ": {"along b": 0.43, "at 7° from [10−1]": 0.45, "at 10° from [101]": 0.48}, "electron_density_of_states_mass_mₑ": 0.45, "effective_density_of_conduction_states_at_300_K_per_cm3": 7.5e+18, "conduction_bottom_at": "Γ", "distance_to_the_next_conduction_band_eV": 2.43, "hole_mass_mₑ": 8.6, "hole_masses_by_direction_mₑ": {"at 13° from a": 7.6, "along b": 7.8, "at 13° from the normal to the ab plane": 11}, "hole_density_of_states_mass_mₑ": 8.8, "effective_density_of_valence_states_at_300_K_per_cm3": 6.6e+20, "valence_top_at": "zone-boundary point k = (0, 0, 0.5)", "distance_to_the_next_valence_band_eV": 0.16}, "structure": {"cell": {"a": 7.202, "b": 3.043, "c": 7.588, "beta": 90.67}, "sites": [["Al", "1a", 0, 0, 0], ["Al", "1a", 0.0466, 0, 0.442], ["Al", "1a", 0.6201, 0, 0.8973], ["Al", "1a", 0.621, 0, 0.2832], ["Al", "1b", 0.3072, 0.5, 0.1398], ["Al", "1b", 0.8223, 0.5, 0.6509], ["O", "1a", 0.1584, 0, 0.2422], ["O", "1a", 0.4294, 0, 0.0456], ["O", "1a", 0.7755, 0, 0.1], ["O", "1a", 0.7873, 0, 0.4688], ["O", "1a", 0.8751, 0, 0.7879], ["O", "1b", 0.0633, 0.5, 0.5509], ["O", "1b", 0.1165, 0.5, 0.9778], ["O", "1b", 0.4982, 0.5, 0.3134], ["O", "1b", 0.5997, 0.5, 0.7742]], "relaxed_in": "r²SCAN", "starting_structure": "a calculated one from the Materials Project"}, "ground_state": {"method": "r²SCAN", "program": "dft", "energy_above_hull_meV_per_atom": 114, "magnetic_order": "none"}, "notes_on_the_results": {"notes": ["The remaining notes are on the crystal's structure and ground state.", "The crystal's relaxation began in space group Pm with 30 atoms in the primitive cell, and ended within 0.03 Å of a smaller cell in that group.", "The crystal lies 114 meV per atom above another structure of this formula, a measured one (COD 2300448) in space group R-3c."]}, "run_times": {"this_property": ["r²SCAN single point with band energies, 5 runs (15 atoms, 60 k-points): from 9 s (bands at 124 k-points) to 17 s (bands at 294 k-points) on 16 vCPUs (Intel Xeon), summing to 64 s.", "r²SCAN single point with band energies (15 atoms, 60 k-points, bands at 1 k-point): 10 s on 4 vCPUs (Intel Xeon).", "BoltzTraP2, band interpolation and Boltzmann transport (15 atoms, 3 bands, 474 irreducible k-points): 6 s on 4 vCPUs (Intel Xeon).", "Together these used 18 vCPU-minutes."]}}